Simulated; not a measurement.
{"subject": "Diffusion of one Cu adatom on one layer of pseudomorphic Co on Cu(111)", "series": ["Adatoms on one layer of pseudomorphic Co on Cu(111), in which the adatom changes", "Cu adatoms on Cu(111), with a pseudomorphic cap beneath them, in which the cap changes"], "substrate": "The cell has Co₁₆Cu₄₈ and one adatom, in 10.08 × 10.08 Å at 60°, and is 21.7 Å high. It was cut from the fcc crystal (a = 3.564 Å in PBEsol), with close-packed rows along x, and its lowest 32 atoms are held. The added element's arrangement is a chosen model, begun on the sites that continue the metal's own stacking, and wasn't compared with others, such as mixed, clustered or misfitted ones. In PBEsol the slab's moments of over 0.3 μB are all parallel. The clean slab was relaxed in each semilocal method, also from one random shake, which found nothing lower by over 0.02 eV. No other reconstruction was tried, whatever the real face does.", "method": {"PBEsol": "Plane-wave PAW in the DFT code, with a cutoff of 420 eV (the middle of a smooth one), 3 × 3 k-points centred on Γ, Gaussian smearing of 0.15 eV extrapolated to zero, and a dipole correction. Spin is collinear, with a free moment. Each site and saddle is converged to 0.03 eV/Å on DFT's own forces, and each saddle's DFT curvature along its path is negative or nearly zero, unless a doubt says otherwise. Forces had an SCF tolerance of 1e-6 eV an atom, which is looser than the default. Each energy had the default, and the program's search for lower electronic states. In a magnetic slab that search keeps the order of the slab's moments.", "r²SCAN+rVV10": "Converged in the same way at its own lattice constant (-0.1%), with a cutoff of 510 eV. Its points began at PBEsol's, and it had no search of its own for other sites or paths.", "RPBE": "Converged in the same way at its own lattice constant (+3.1%), with a cutoff of 420 eV. Its points began at PBEsol's, and it had no search of its own for other sites or paths.", "search": "The learned potential PET-OMat-S v1.0.0, corrected to this case's 9 PBEsol points, proposed the structures. From 6 unlike places it found 2 sites and traced 1 path between sites, and 4 exchanges with one surface atom, of which DFT followed the lowest if it came within about 0.6 eV of the hops. Every energy here is DFT's, but which sites a saddle joins, and the stability of each point in other directions, rest on that corrected potential. An exchange that DFT didn't follow can still end far below the adatom's lowest site.", "left_out": "The energies have no zero-point or thermal part, and no spin–orbit coupling. The cell is neutral, and the surface has no defects but those named."}, "known_errors": ["No measurement on a strained, capped, alloyed or partly covered metal was compared. Against 87 measured barriers on flat faces, mostly of metals, r²SCAN+rVV10's median error is 26% (0.08 eV), more often too high than too low, which misses our mark of 20%. Between cases that share an adatom or a substrate and differ by over 0.1 eV, it has the right order in 169 of 186 pairs, with a mean error of 47% of the mean difference. The measurements have errors too, and those of different laboratories sometimes differ severalfold. On the 67 that all three have, the median errors are 25% in r²SCAN+rVV10, 26% in PBEsol and 19% in RPBE.", "Against 26 measured adsorption energies of metal atoms, nearly all on metals, r²SCAN+rVV10's median error is 26% (0.53 eV; always guessing the measured median gives 15%), and it binds too strongly in 21. That misses our mark of 10%.", "A harder search from other starts, begun on another potential, was made for 24 random cases of this sort. It changed none of 31 barriers by over 0.03 eV, and 2 more had a value in only one of the searches. Rearranged structures are only met by chance, and it met one over 0.1 eV below the usual search's lowest in 1 of those cases. In one its lowest site was 1.6 eV (20%) higher.", "In 15 random cases on flat metals, two more layers with a finer k-mesh and more vacuum changed barriers by a mean of 0.01 eV (2% of their mean size) and at most 0.03 eV, and adsorption energies by a mean of 0.04 eV (1% or less of their mean size) and at most 0.14 eV. In 1 case the larger cell gave no barrier. In one more the two cells' lowest sites were unlike structures, 2.8 eV apart.", "In 11 random cases on flat metals, a wider cell changed barriers by a mean of 0.01 eV (3% of their mean size) and at most 0.07 eV, and adsorption energies by a mean of 0.04 eV (1% of their mean size) and at most 0.11 eV. In one more the two cells' lowest sites were unlike structures, 1.1 eV apart."], "meanings": "An adsorption energy is from the clean slab and the free atom, and is negative where the atom binds. A barrier for hopping is the highest saddle on the lowest route that was found from the adatom's lowest site to a copy of it, less that site's energy. A structure counts as rearranged, and not as a site, if an atom of the slab has left its place, or if the adatom lies over 2 Å below where it would touch the slab from above (by covalent radii).", "energies_eV": {"barrier for hopping, in the easiest direction": {"PBEsol": 0.056, "r²SCAN+rVV10": 0.044, "RPBE": 0.05}, "adsorption energy": {"PBEsol": -3.566, "r²SCAN+rVV10": -3.623, "RPBE": -2.779}}, "agreement_between_methods": ["The barrier for hopping spans 0.012 eV among these 3 methods, or 24% of their mean size.", "The adsorption energy spans 0.844 eV among these 3 methods, or 25% of their mean size.", "They agree on the sign of each energy that more than one of them gives."], "rates_per_second": {"about": "At 25, 100, 250 and 400 °C, for crossing one copy of that saddle from the site that its barrier counts from, by transition-state theory with no tunnelling or recrossing. Every method takes PBEsol's prefactors, which treat the adatom alone, on a held slab, as a quantum harmonic oscillator. The prefactors haven't been checked against measurements, and an error of 0.1 eV in a barrier changes a rate 49-fold at 25 °C and 5.6-fold at 400 °C.", "hopping, in the easiest direction": {"prefactor": "2.0e12, 2.0e12, 2.0e12, 2.0e12 (from vibrations of 2.8, 2.8 and 5.8 THz at the site, and 3.7 and 5.9 THz across the saddle)", "note": "The barrier is under 3 kT from 25 °C in PBEsol, r²SCAN+rVV10 and RPBE. The motion is then no longer by separate hops, and the rate is only a scale.", "PBEsol": "2.3e11, 3.6e11, 5.9e11, 7.7e11", "r²SCAN+rVV10": "3.7e11, 5.2e11, 7.6e11, 9.5e11", "RPBE": "2.9e11, 4.3e11, 6.7e11, 8.6e11", "fastest_over_slowest": "1.6, 1.5, 1.3, 1.2"}}, "routes_in_PBEsol": {"barrier for hopping, in the easiest direction": "Routes of this height span the whole plane. On the corrected potential one of them has 2 moves, of 1.5 and 1.5 Å, and advances by (-1.3, 2.2) Å."}, "sites_and_saddles_in_PBEsol": {"lowest site": {"place": "an hcp hollow (above an atom of the second layer)", "nearest_neighbours_A": "3 Co at 2.34", "height_over_the_clean_slab's_outermost_atom_A": 1.77, "most_displaced_atom_of_the_slab": "Co, by 0.07 Å", "adatom's_Bader_charge_e": 0.01, "adatom's_Hirshfeld_moment_muB_along_the_top_layer's": 0.13, "change_in_the_work_function_eV": -0.42, "atoms_around_the_adatom_A": "Cu 0.00 0.00 0.00; Co 0.00 -1.52 -1.78; Co -1.32 0.76 -1.78; Co 1.32 0.76 -1.78; Co 0.00 2.90 -1.75; Co -2.51 -1.45 -1.75; Co 2.52 -1.45 -1.75; Cu 0.00 0.00 -3.79"}, "saddle of the hop": {"energy_over_the_lowest_site_eV": 0.056, "place": "a bridge", "nearest_neighbours_A": "2 Co at 2.29, 1 Co at 2.69, 1 Co at 2.74", "height_over_the_clean_slab's_outermost_atom_A": 1.77, "most_displaced_atom_of_the_slab": "Co, by 0.13 Å", "adatom's_Bader_charge_e": 0.02, "adatom's_Hirshfeld_moment_muB_along_the_top_layer's": 0.11, "change_in_the_work_function_eV": -0.42, "adatom's_rough_share_of_the_motion_along_the_path": 0.97, "atoms_around_the_adatom_A": "Cu 0.00 0.00 0.00; Co -0.72 -1.18 -1.82; Co 0.66 1.21 -1.82; Co 1.80 -1.04 -1.71; Co -1.86 1.07 -1.70; Co 0.62 -3.28 -1.76; Co 3.15 1.10 -1.76; Co -3.21 -1.07 -1.76; Co -0.67 3.32 -1.76; Cu -0.65 0.38 -3.79; Co -1.93 -3.26 -1.78; Co 1.86 3.31 -1.78"}, "other site 1": {"energy_over_the_lowest_site_eV": 0.014, "place": "an fcc hollow (above no atom of the second layer)", "nearest_neighbours_A": "1 Co at 2.34, 2 Co at 2.35", "height_over_the_clean_slab's_outermost_atom_A": 1.79, "most_displaced_atom_of_the_slab": "Co, by 0.06 Å", "adatom's_Bader_charge_e": 0.02, "adatom's_Hirshfeld_moment_muB_along_the_top_layer's": 0.11, "change_in_the_work_function_eV": -0.43, "atoms_around_the_adatom_A": "Cu 0.00 0.00 0.00; Co -1.30 -0.76 -1.80; Co 0.01 1.51 -1.79; Co 1.32 -0.76 -1.79; Co -2.50 1.45 -1.76; Co 0.01 -2.90 -1.76; Co 2.52 1.45 -1.77; Cu -1.25 0.72 -3.81; Cu 0.01 -1.46 -3.81; Cu 1.27 0.72 -3.81"}}, "clean_surface": {"work_function_eV": {"PBEsol": 5.3, "r²SCAN+rVV10": 5.27, "RPBE": 4.99}, "top_layer's_d_band_centre_from_the_Fermi_level_eV": {"PBEsol": {"Co": -1.33}}, "largest_Hirshfeld_moment_of_an_atom_muB": {"PBEsol": 1.73, "r²SCAN+rVV10": 1.89, "RPBE": 1.78}}, "free_atom": {"moment_muB": {"PBEsol": 1.0, "r²SCAN+rVV10": 1.0, "RPBE": 1.0}}, "run_times": ["r²SCAN+rVV10 relaxation of a bulk metal in the DFT code (1 atoms): 8 s on 8 vCPUs (AMD EPYC).", "r²SCAN+rVV10 relaxation of a clean slab (64 atoms): 3,403 s on 16 vCPUs (AMD EPYC).", "PBEsol relaxation of a bulk metal in the DFT code (1 atoms): 7 s on 8 vCPUs (AMD EPYC).", "PBEsol relaxation of a clean slab, 2 runs (64 atoms): 29 to 159 s each on 16 vCPUs (AMD EPYC).", "search for sites and paths on the learned potential PET-OMat-S v1.0.0 (65 atoms): 66 s on 8 vCPUs (Intel Xeon).", "PBEsol single points that steer the search in the DFT code, 3 runs (65 atoms): 43 to 86 s each on 16 vCPUs (AMD EPYC).", "search for sites and paths on the learned potential PET-OMat-S v1.0.0, corrected to the DFT points so far, 5 runs (65 atoms): 37 to 190 s each on 8 vCPUs (AMD EPYC).", "PBEsol points that settle a minimum, and its search for lower states, in the DFT code, 2 runs (65 atoms): 169 to 202 s each on 16 vCPUs (AMD EPYC).", "PBEsol points that settle a saddle, and its search for lower states, in the DFT code (65 atoms): 207 s on 16 vCPUs (AMD EPYC).", "PBEsol single point of a clean slab, with the search for lower states, in the DFT code (64 atoms): 158 s on 16 vCPUs (AMD EPYC).", "PBEsol states of a free atom in the DFT code (1 atoms): 11 s on 8 vCPUs (AMD EPYC).", "PBEsol single points for the adatom's vibrations in the DFT code, 2 runs (65 atoms): 212 to 216 s each on 16 vCPUs (AMD EPYC).", "r²SCAN+rVV10 single point of a clean slab, with the search for lower states, in the DFT code (64 atoms): 1,396 s on 16 vCPUs (AMD EPYC).", "r²SCAN+rVV10 states of a free atom in the DFT code (1 atoms): 30 s on 8 vCPUs (AMD EPYC).", "r²SCAN+rVV10 points that settle a minimum, and its search for lower states, in the DFT code, 2 runs (65 atoms): 1,503 to 2,132 s each on 16 vCPUs (AMD EPYC).", "r²SCAN+rVV10 points that settle a saddle, and its search for lower states, in the DFT code (65 atoms): 973 s on 16 vCPUs (AMD EPYC).", "RPBE relaxation of a bulk metal in the DFT code (1 atoms): 6 s on 8 vCPUs (AMD EPYC).", "RPBE relaxation of a clean slab, 2 runs (64 atoms): 37 to 165 s each on 16 vCPUs (AMD EPYC).", "RPBE single point of a clean slab, with the search for lower states, in the DFT code (64 atoms): 207 s on 16 vCPUs (AMD EPYC).", "RPBE states of a free atom in the DFT code (1 atoms): 11 s on 8 vCPUs (AMD EPYC).", "RPBE points that settle a minimum, and its search for lower states, in the DFT code, 2 runs (65 atoms): 168 to 187 s each on 16 vCPUs (AMD EPYC).", "RPBE points that settle a saddle, and its search for lower states, in the DFT code (65 atoms): 209 s on 16 vCPUs (AMD EPYC)."]}